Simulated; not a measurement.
{"formula": "BaYF5", "space_group": "C2/c", "property": "Seebeck coefficient against doping and temperature", "of": {"carriers": "electrons"}, "method": {"name": "Boltzmann equation at a constant relaxation time, on HSE06's bands with spin–orbit coupling, as our own script fitted them to its levels and r²SCAN's", "program": "The DFT code and BoltzTraP2 26.3.1", "known_error": "In our only tests with gaps over 1 eV in r²SCAN, on three oxides and TiCoSb, whose gaps reach 2.2 eV, it fell short of all 14 measured coefficients, typically by a third. Our checks add no k-points between the lines that a note describes, so a value can occasionally be off by several times what they show, above all where many bands cross near an edge, as in a supercell."}, "notes": ["Each mass is that of one parabolic band with as many electrons and the same conductivity or Seebeck coefficient.", "The values without an axis are for grains of all orientations side by side. In so low a symmetry the axes are the conductivity's principal ones, which are found anew at each doping and temperature.", "While one sign of carrier conducts, the coefficient depends on how the relaxation time changes with energy, and not on its length. The second set of values has scattering in proportion to the density of states, which in doped crystals missed measurements by more, nearly always falling short, and sometimes had the wrong sign.", "Doping only moves the Fermi level in the static crystal's bands, which is crude at 10²¹ per cm³. Phonon drag and polarons are left out, and whether the crystal can be so doped or so heated isn't calculated.", "The remaining notes are on the crystal's structure and ground state.", "The gap of a halide in r²SCAN is typically 25 to 35% too narrow, by our tests."], "caution": "Some of these results are doubtful; see the notes after them.", "structure": {"cell": {"a": 4.424, "b": 16.165, "c": 5.865, "beta": 92.67}, "sites": [["Ba", "4e", 0, 0.1726, 0.25], ["Y", "4e", 0, 0.4262, 0.25], ["F", "4e", 0, 0.882, 0.25], ["F", "8f", 0.0112, 0.3162, 0.011], ["F", "8f", 0.227, 0.4655, 0.5934]], "relaxed_in": "r²SCAN", "starting_structure": "a calculated one from the Materials Project"}, "values": {"net_doping_per_cm3": [1e+18, 1e+19, 1e+20, 1e+21], "seebeck_coefficient_microvolt_per_K": {"300 K": [-494, -304, -166, -99], "600 K": [-686, -489, -303, -151], "900 K": [-760, -562, -367, -184]}, "seebeck_coefficient_with_scattering_by_density_of_states_microvolt_per_K": {"300 K": [-410, -217, -53, 35], "600 K": [-550, -352, -162, -15], "900 K": [-631, -433, -238, -66]}, "seebeck_coefficient_by_axis_microvolt_per_K": {"best conducting": {"300 K": [-512, -322, -192, -117], "600 K": [-720, -523, -335, -173], "900 K": [-788, -590, -394, -206]}, "second": {"300 K": [-482, -289, -137, -98], "600 K": [-636, -438, -299, -146], "900 K": [-753, -555, -359, -176]}, "third": {"300 K": [-488, -297, -163, -58], "600 K": [-681, -484, -250, -94], "900 K": [-701, -503, -307, -122]}}, "conductivity_over_relaxation_time_1e18_per_ohm_m_s": {"300 K": [0.028, 0.27, 2.1, 11], "600 K": [0.014, 0.14, 1.3, 9.5], "900 K": [0.0096, 0.095, 0.93, 7.9]}, "conductivity_over_relaxation_time_by_axis_1e18_per_ohm_m_s": {"best conducting": {"300 K": [0.031, 0.3, 2.5, 17], "600 K": [0.019, 0.19, 1.8, 15], "900 K": [0.015, 0.15, 1.5, 14]}, "second": {"300 K": [0.03, 0.29, 2.2, 9.0], "600 K": [0.011, 0.11, 1.0, 7.5], "900 K": [0.0076, 0.075, 0.73, 6.1]}, "third": {"300 K": [0.024, 0.23, 1.7, 7.6], "600 K": [0.011, 0.11, 1.0, 5.6], "900 K": [0.0061, 0.06, 0.57, 4.0]}}, "fermi_level_above_the_conduction_band_bottom_eV": {"300 K": [-0.08, -0.02, 0.06, 0.15], "600 K": [-0.26, -0.14, -0.02, 0.12], "900 K": [-0.48, -0.3, -0.12, 0.08]}, "conductivity_mass_in_electron_masses": {"300 K": [0.99, 1.0, 1.3, 2.5], "600 K": [2.0, 2.0, 2.2, 3.0], "900 K": [2.9, 3.0, 3.0, 3.6]}, "seebeck_mass_in_electron_masses": {"300 K": [1.0, 1.0, 1.5, 3.5], "600 K": [2.2, 2.2, 2.4, 3.1], "900 K": [2.6, 2.6, 2.7, 2.8]}, "highest_power_factor_over_relaxation_time_1e10_W_per_m_K2_s": {"300 K": 11, "600 K": 22, "900 K": 27}, "doping_at_that_power_factor_per_cm3": {"300 K": 8e+20, "600 K": 9e+20, "900 K": 1e+21}, "seebeck_coefficient_at_that_power_factor_microvolt_per_K": {"300 K": -107, "600 K": -156, "900 K": -184}, "gap_of_these_bands_eV": 9.58}, "ground_state": {"method": "r²SCAN", "program": "dft", "energy_above_hull_meV_per_atom": 8, "magnetic_order": "none"}, "notes_on_the_results": {"notes": ["The bands are r²SCAN's, corrected by a fit to HSE06's own levels at 45 k-points. Near the edges the fit misses a point that is left out of it by about 3 meV, on average.", "The bands have a gap of 9.58 eV, against a gap of 8.15 eV in r²SCAN with spin–orbit coupling.", "Within 0.3 eV of their bottom, the conduction bands have minima at Γ (one valley) and at the zone-boundary point k = (0, 1, 0.5) (one valley, shared by 2 bands, 0.13 eV higher). Here k is in the reciprocal axes of the conventional cell. Valleys with a barrier of under 15 meV between them count as one. Where two bands cross, the interpolation can make the crossing look like a valley.", "The sums count the calculated bands' states within 1.2 eV of the band edges, with BoltzTraP2's limit on the Fermi function's argument (fd._FD_XMAX) set to 60. For the second set, our script finds the mean squared velocity at each energy in bins of 0.005 meV, on up to eight randomly shifted k-meshes.", "BoltzTraP2 interpolated the bands from 420 k-points that symmetry leaves distinct, and misses further points near the edges by about 1 meV. The crystal's lattice planes lie up to 8.1 Å apart, so each k-point near a band edge was put on a line of 12 across the zone, at right angles to those planes. As a check, the sums were repeated with lines of half as many, and with a Fourier series that is smoother from one line to the next, each time with other random shifts. That changes the given tables of Seebeck coefficients and conductivities by 1% or less, with a coefficient's size taken as at least 86 μV/K and at most 500.", "The highest power factor is sought among the dopings of 10¹⁷ to 10²¹ per cm³ that give the coefficient the carriers' own sign, and leave the Fermi level within 0.5 eV of the gap. At 900 K it is still rising at one of those limits.", "The remaining notes are on the crystal's structure and ground state.", "Learned potentials relaxed some other structures of this formula and put them higher, and DFT didn't calculate them, so one may still be lower."]}, "run_times": {"this_property": ["r²SCAN+SOC single point with band energies, 4 runs (14 atoms, 40 k-points): from 8 s (bands at 15 k-points) to 37 s (bands at 118 k-points) on 16 vCPUs, summing to 90 s.", "Gaussian-process model of a hybrid's correction to the bands, 3 runs: 1 to 3 s each on 4 vCPUs (Intel Xeon), summing to 6 s.", "HSE06+SOC single point with band energies, 3 runs (14 atoms, 36 k-points, light settings): from 73 s (bands at 12 k-points) to 2.6 min (bands at 9 k-points) on 16 vCPUs, summing to 5.1 min.", "r²SCAN+SOC single point with band energies, 3 runs (14 atoms, 40 k-points): from 35 s (bands at 103 k-points) to 35 s (bands at 102 k-points) on 16 vCPUs (Intel Xeon), summing to 1.8 min.", "BoltzTraP2, band interpolation and Boltzmann transport, 3 runs (14 atoms, 21 bands): from 62 s to 79 s (both of those: 420 irreducible k-points) on 4 vCPUs (Intel Xeon), summing to 3.5 min.", "BoltzTraP2, band interpolation and search for valleys (14 atoms, 21 bands, 119 irreducible k-points): 2 s on 4 vCPUs (Intel Xeon).", "Together these used 2.5 vCPU-hours."]}}